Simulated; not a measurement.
{"step": "Ge• + HCl → Ge–Cl + H", "site": "a dangling bond on Ge, backed by two Si and one Ge", "place": "0.9 Å into the Si₀.₇₅Ge₀.₂₅ from interface 1, relaxed Si₀.₇₅Ge₀.₂₅(001) under SiO₂", "stack": "SiO₂ on relaxed Si₀.₇₅Ge₀.₂₅(001)", "series": ["a molecule that passivates one dangling bond and frees an H atom (at H106, a dangling bond on Ge, backed by two Si and one Ge) in a stack of SiO₂ on relaxed Si₀.₇₅Ge₀.₂₅(001), by the molecule", "the step X• + HCl → X–Cl + H (X is the site's own atom), at the dangling bonds in a stack of SiO₂ on relaxed Si₀.₇₅Ge₀.₂₅(001)", "X• + HCl → X–Cl + H (X is the site's own atom), at the dangling bond that H106 leaves in a stack of SiO₂ on relaxed Si₀.₇₅Ge₀.₂₅(001), and in stacks of the same bonding, by the channel's share of Ge"], "model": "The clean cell has 212 atoms and is 11.0 × 11.0 Å in the plane. It repeats 18 Å of Si₀.₇₅Ge₀.₂₅ and 12 Å of amorphous SiO₂, with no vacuum. In the plane the Si₀.₇₅Ge₀.₂₅ has r²SCAN's lattice constant (a = 5.495 Å). The alloy is ordered, but its atoms that bond to the film's anions are all Si, and those that bear H are Ge. Its band edges are those of a 16-atom cell of another order, which in r²SCAN lay within 0.06 eV (about 10% of the gap) of the mean of six random 64-atom ones. The film is one small, fully bonded network of about 2.3 g/cm³, which stands in for the glass. The channel's atoms with one, two and three bonds to O number 5, 2 and 1 at interface 1, and 4, 3 and 2 at interface 2. The cell has the bonds of a model of SiO₂ on relaxed Si₀.₅Ge₀.₅(001). That is one of 48 networks that were annealed by switching bonds under a model of springs, with four H atoms on chosen sorts of site. The learned potential PET-MAD relaxed the lowest, and r²SCAN chose among eight for a low energy, a clean gap, a small field in the channel and a usual density. The cell was aged until 47 anneals and pushes with PET-MAD proposed nothing that r²SCAN put 0.01 eV lower. r²SCAN then relaxed its atoms and its period. A real interface has many local structures, and this is only one. The alloy's order has two planes of pure Si and two of half Ge in turn, which a trend with depth will follow.", "method": "Plane-wave PAW DFT in our DFT code, with waves that fade out about a cutoff of 510 eV and end at 561, the one k-point (¼, ¼, ¼) and 0.01 eV of Gaussian smearing. A model of springs sketched routes for this step, with its possible partners and the sides from which they meet. A learned potential followed those, and proposed 3 routes. The meta-GGA r²SCAN took a single point at each one's top, and relaxed the ends of each, with all atoms free in a fixed lattice. It ran a climbing-image nudged elastic band of five inner images on 3 of them, and the one with about the lowest top is given, with a preference for the named bonds and for low ends. The screened hybrid HSE06 then relaxed that route's ends and band again. The values in the double range-separated hybrid HISS and the long-range corrected hybrid LC-ωPBE are single points on HSE06's structures. The values in r²SCAN+rVV10 and the GGA RPBE are single points on r²SCAN's structures. The periodic images of each stage's fitted dipole are removed by this study's own model of layered dielectrics. Every functional's start, top and end were solved with a search for lower electronic states. This is one step at one site of one model, and another mechanism can be lower. The energies have no vibrations, tunnelling or temperature.", "known_errors": "Against 10 measured activation energies of H₂'s reaction with dangling bonds and of the H's loss, with zero-point terms, HSE06 was 0.35 eV off on average (16% of their size). That missed our marks, but beat predicting no change between like cases. The others' mean misses were: HISS 0.36 eV (17%), r²SCAN 0.39 eV (18%). At the Si and Ge of a channel, its barriers counted from H₂ in the gas were on average 0.33 eV too low (21%), and its energies to free an H atom 0.48 eV too high (18%). Some of the measured barriers count from H₂ dissolved in the oxide, which could move that first error by 0.1 eV (6%) either way. Those are all in Si, SiGe, SiC or SiO₂, and no other material's, passivant's or step's energy was checked. In 162 cases drawn at random, a wider search from another seed found a top over 0.1 eV lower in r²SCAN for 11, by up to 1.05 eV (65% of its barrier). In 124 cases, VASP's r²SCAN barrier on the same structures differed by 0.01 eV on average (0.9%). A site alone was relaxed once from the clean stack's structure, with no search for lower forms. ", "notes": ["In HSE06 and r²SCAN the H that is given off ends bonded to Ge91 and Ge102, and not as a free atom.", "In HSE06 and r²SCAN the program warned that an end may lie above its minimum, which would make the barrier from it too low.", "In HSE06 the path from the start has to climb at least 0.87 eV out of a well past the top, which is more than its barrier. So no rate is given that way.", "In HSE06 the path passes a well of at least 0.87 eV, so it is more than one step, and only one of its tops was climbed.", "In HSE06 the path dips at least 0.56 eV under its start on that side of the top, so the barrier from that dip is higher.", "In HSE06 the path dips at least 0.67 eV under its end on that side of the top, so the barrier from that dip is higher.", "In r²SCAN the path from the start has to climb at least 0.85 eV out of a well past the top, which is more than its barrier. So no rate is given that way.", "In r²SCAN the path passes a well of at least 0.85 eV, so it is more than one step, and only one of its tops was climbed.", "In r²SCAN the path dips at least 0.54 eV under its start on that side of the top, so the barrier from that dip is higher.", "In r²SCAN the path dips at least 0.61 eV under its end on that side of the top, so the barrier from that dip is higher.", "In r²SCAN another route's end, with the products placed otherwise, lies 0.78 eV under this one's, so the barrier from there is that much higher."], "conventions": "The reaction energy is the end's less the start's. Each is this route's own local minimum, with the reactants or the products side by side, and their lowest form can lie well under it. Atoms keep their numbers in the clean stack, but for added ones and the site's own H, which follow those, and z runs across the layers. Each near atom is given in one periodic image, so a bond may cross the cell's edge. An IAO charge is an atom's charge in our DFT code's intrinsic atomic orbitals.", "bonds_in_HSE06": {"broken": ["Ge91–Ge102", "Cl213–H214"], "formed": ["Ge91–H214", "Ge102–Cl213", "Ge102–H214"]}, "barrier_eV": {"HSE06": 0.44, "HISS": 0.42, "LC-ωPBE": 0.46, "r²SCAN": 0.21, "r²SCAN+rVV10": 0.22, "RPBE": 0.18}, "reverse_barrier_eV": {"HSE06": 0.63, "HISS": 0.7, "LC-ωPBE": 0.68, "r²SCAN": 0.48, "r²SCAN+rVV10": 0.46, "RPBE": 0.29}, "reaction_energy_eV": {"HSE06": -0.2, "HISS": -0.28, "LC-ωPBE": -0.22, "r²SCAN": -0.27, "r²SCAN+rVV10": -0.24, "RPBE": -0.11}, "eV over the neutral dangling bond alone and HCl in the gas": {"start": {"HSE06": 1.05, "HISS": 1.04, "LC-ωPBE": 1.1, "r²SCAN": 0.83, "r²SCAN+rVV10": 0.53, "RPBE": 1.56}, "top": {"HSE06": 1.48, "HISS": 1.46, "LC-ωPBE": 1.56, "r²SCAN": 1.04, "r²SCAN+rVV10": 0.75, "RPBE": 1.75}, "end": {"HSE06": 0.85, "HISS": 0.76, "LC-ωPBE": 0.88, "r²SCAN": 0.57, "r²SCAN+rVV10": 0.29, "RPBE": 1.45}}, "eV over the neutral passivated site alone and a free H atom": {"start": {"HSE06": -0.23, "HISS": -0.1, "LC-ωPBE": -0.03, "r²SCAN": -0.33, "r²SCAN+rVV10": -0.4, "RPBE": -0.25}, "top": {"HSE06": 0.21, "HISS": 0.32, "LC-ωPBE": 0.43, "r²SCAN": -0.12, "r²SCAN+rVV10": -0.18, "RPBE": -0.06}, "end": {"HSE06": -0.43, "HISS": -0.38, "LC-ωPBE": -0.25, "r²SCAN": -0.6, "r²SCAN+rVV10": -0.64, "RPBE": -0.36}}, "reaction_energy_between_the_separated_parts_eV": {"HSE06": 1.27, "HISS": 1.14, "LC-ωPBE": 1.13, "r²SCAN": 1.16, "r²SCAN+rVV10": 0.93, "RPBE": 1.81}, "agreement_of_the_functionals": {"spread_of_the_barrier": "0.28 eV, or 64% of HSE06's barrier", "all_give_the_reaction_energy_one_sign": true}, "paths": {"HSE06": {"distance_along_it_angstrom": [0.0, 2.98, 4.76, 7.62, 9.78, 12.2, 14.76], "uncorrected_energy_eV": [0.0, -0.24, -0.56, 0.44, -0.86, 0.01, -0.2], "lengths_angstrom": {"Ge91–Ge102": [2.41, 2.44, 2.46, 2.48, 2.4, 3.08, 3.43], "Ge91–H214": [4.65, 5.05, 4.94, 3.27, 3.15, 2.38, 1.86], "Ge102–Cl213": [2.86, 3.45, 4.06, 2.86, 2.83, 2.2, 2.15], "Ge102–H214": [3.0, 2.87, 3.11, 1.61, 1.56, 1.54, 1.6], "Cl213–H214": [1.31, 1.29, 1.28, 1.95, 3.03, 2.77, 2.95]}}, "r²SCAN": {"distance_along_it_angstrom": [0.0, 2.69, 5.06, 7.69, 10.37, 12.83, 15.82], "uncorrected_energy_eV": [0.0, -0.01, -0.54, 0.24, -0.88, -0.03, -0.27], "lengths_angstrom": {"Ge91–Ge102": [2.4, 2.42, 2.45, 2.47, 2.4, 2.99, 3.41], "Ge91–H214": [4.65, 3.78, 4.67, 3.6, 3.17, 2.54, 1.81], "Ge102–Cl213": [2.87, 3.23, 4.16, 3.18, 2.88, 2.25, 2.15], "Ge102–H214": [2.99, 2.27, 3.05, 1.66, 1.55, 1.53, 1.63], "Cl213–H214": [1.32, 1.31, 1.28, 1.79, 3.0, 2.77, 2.96]}}}, "hydrogen's_vibrations_in_r²SCAN": {"moving_atoms_with_all_others_held": ["H214"], "harmonic_modes_per_cm": {"start": [540, 790, 2323], "top": ["793i", 689, 1267], "end": [633, 653, 1462]}, "zero_point_energy_to_add_eV": {"barrier": {"H": -0.105, "D": -0.074}, "reverse_barrier": {"H": -0.049, "D": -0.035}, "reaction_energy": {"H": -0.056, "D": -0.04}}}, "electrons_in_HSE06": {"gap of Si₀.₇₅Ge₀.₂₅, eV": 1.01, "start": {"iao_charges": {"Cl213": -0.16, "H214": 0.23, "Ge102": -0.16}, "hirshfeld_spins": {"Ge102": 0.42, "Cl213": 0.07}, "localised orbitals over the valence edge of Si₀.₇₅Ge₀.₂₅": [{"eV": 0.31, "spin": "up", "filling": 1.0, "largest_shares": {"Ge102": 0.39, "Cl213": 0.07}}, {"eV": 1.4, "spin": "down", "filling": 0.0, "largest_shares": {"Ge102": 0.18, "Si103": 0.04, "Si85": 0.03, "Cl213": 0.03}}]}, "top": {"iao_charges": {"Cl213": -0.26, "H214": 0.03, "Ge102": 0.0}, "hirshfeld_spins": {"Cl213": 0.49, "Ge102": 0.14, "H214": 0.09}, "localised orbitals over the valence edge of Si₀.₇₅Ge₀.₂₅": [{"eV": -3.08, "spin": "up", "filling": 1.0, "largest_shares": {"Cl213": 0.3}}, {"eV": -0.08, "spin": "down", "filling": 0.0, "largest_shares": {"Cl213": 0.42, "H214": 0.14, "Ge102": 0.1, "Ge91": 0.07}}]}, "end": {"iao_charges": {"Cl213": -0.25, "H214": -0.08, "Ge102": 0.22}, "hirshfeld_spins": {"Ge91": 0.3, "Ge102": 0.12, "Si99": 0.05}, "localised orbitals over the valence edge of Si₀.₇₅Ge₀.₂₅": [{"eV": 0.66, "spin": "up", "filling": 1.0, "largest_shares": {"Ge91": 0.25, "H214": 0.1, "Ge102": 0.08, "Si99": 0.05}}]}}, "ends_in_HSE06": {"start": [{"atom": "Cl213", "bonds_angstrom": {"H214": 1.313}}, {"atom": "H214", "bonds_angstrom": {"Cl213": 1.313}}, {"atom": "Ge102", "bonds_angstrom": {"Si94": 2.359, "Si105": 2.377, "Ge91": 2.406}, "bond_angles_degrees": [114.6, 116.7, 128.7]}], "end": [{"atom": "Cl213", "bonds_angstrom": {"Ge102": 2.147}}, {"atom": "H214", "bonds_angstrom": {"Ge102": 1.604, "Ge91": 1.86}, "bond_angles_degrees": [164.2]}, {"atom": "Ge102", "bonds_angstrom": {"H214": 1.604, "Cl213": 2.147, "Si105": 2.369, "Si94": 2.389}, "bond_angles_degrees": [95.9, 102.7, 104.6, 105.3, 114.6, 129.6]}]}, "near_atoms_in_HSE06_angstrom": {"start": {"H214": [-1.08, -1.18, 0.25], "Ge102": [-1.5, 1.55, -0.9], "Cl213": [-0.01, -0.45, 0.49], "O158": [1.17, 1.95, 1.59], "O155": [2.65, -0.18, 1.66], "Si94": [-2.51, -0.16, -2.17], "O212": [-2.38, -2.16, 0.23], "Ge91": [0.36, 2.64, -1.97], "Si105": [-2.13, 2.38, 1.24], "O195": [2.17, -2.49, 0.8], "Si97": [2.28, -2.33, -0.87], "Si133": [2.68, 1.4, 1.71], "Ge89": [0.34, -3.01, -2.07], "Si81": [1.7, 1.11, -3.29], "O209": [-0.98, 3.4, 1.75], "Si101": [-3.64, -1.56, -0.73], "Si113": [0.62, 3.42, 1.95], "O178": [-1.09, -2.51, 2.55], "Si141": [-1.97, -3.24, 1.39], "O143": [-3.41, 3.22, 0.72], "O154": [-1.08, -4.39, 0.69], "Si99": [1.12, 4.58, -0.74], "Si85": [-3.91, 1.24, -3.41], "Si88": [-1.08, 3.87, -3.47]}, "top, those over 0.1 Å from the start": {"H214": [0.0, 0.0, 0.0], "Ge102": [-1.04, 1.06, -0.6], "Cl213": [-0.46, -0.22, 1.88], "O158": [1.31, 2.06, 1.4], "O155": [2.71, -0.13, 1.53], "O212": [-2.32, -2.25, 0.25], "Si105": [-2.02, 2.29, 1.19], "Si133": [2.76, 1.45, 1.64], "Si101": [-3.55, -1.61, -0.66], "O178": [-1.12, -2.91, 2.67], "Si141": [-1.95, -3.36, 1.37], "O143": [-3.16, 3.07, 0.37], "O154": [-1.08, -4.5, 0.63]}, "end, those over 0.1 Å from the start": {"H214": [-0.34, 1.91, -1.01], "Ge102": [-1.32, 0.85, -0.32], "Cl213": [0.03, -0.66, 0.38], "O212": [-2.54, -2.27, 0.23], "Ge91": [0.64, 2.91, -2.24], "Si105": [-2.12, 2.32, 1.36], "O143": [-3.24, 3.02, 0.44], "Si99": [1.19, 4.67, -0.72]}}, "other_routes_in_r²SCAN": ["Its top lies 0.36 eV over the given one's.", "Its top lies 0.36 eV over the given one's."], "run_times": ["r²SCAN relaxation in our DFT code (212 atoms): 55 s on 16 vCPUs (AMD EPYC).", "r²SCAN single point with a search for lower states in our DFT code, 6 runs (211 to 213 atoms): 92 to 555 s each on 16 vCPUs (AMD EPYC, Intel Xeon).", "sketches of the reaction's routes from a model of springs: 4 s on 2 vCPUs (AMD EPYC).", "searches for saddles and their ends with a learned potential, and not DFT (213 atoms): 67 s on one shared H100.", "r²SCAN single point in our DFT code, 3 runs (213 atoms): 62 to 134 s each on 16 vCPUs (AMD EPYC, Intel Xeon).", "r²SCAN relaxation of a reaction's end in our DFT code, 10 runs (211 to 213 atoms): 92 to 375 s each on 16 vCPUs (AMD EPYC, AMD EPYC 9755, Intel Xeon).", "r²SCAN elastic band in our DFT code, 3 runs (213 atoms): 1,918 to 6,206 s each on 16 vCPUs (AMD EPYC, Intel Xeon).", "HSE06 relaxation in our DFT code (212 atoms): 258 s on 16 vCPUs (AMD EPYC).", "HSE06 single point with a search for lower states in our DFT code (212 atoms): 30 s on one H200.", "HSE06 relaxation of a reaction's end in our DFT code, 2 runs (213 atoms): 458 to 670 s each on 16 vCPUs (AMD EPYC, AMD EPYC 9755).", "HSE06 elastic band in our DFT code (213 atoms): 5,935 s on 32 vCPUs (AMD EPYC).", "HSE06 single point with a search for lower states in our DFT code, 5 runs (211 to 213 atoms): 30 to 49 s each on one H100.", "HSE06 relaxation of a reaction's end in our DFT code, 2 runs (211 to 212 atoms): 16 to 19 s each on one H100.", "HISS single point with a search for lower states in our DFT code, 5 runs (211 to 213 atoms): 45 to 76 s each on one H100.", "HISS single point with a search for lower states in our DFT code (212 atoms): 56 s on one H200.", "RPBE single point with a search for lower states in our DFT code, 6 runs (211 to 213 atoms): 66 to 239 s each on 16 vCPUs (AMD EPYC, Intel Xeon).", "r²SCAN+rVV10 single point with a search for lower states in our DFT code, 6 runs (211 to 213 atoms): 126 to 461 s each on 16 vCPUs (AMD EPYC, Intel Xeon).", "LC-ωPBE single point with a search for lower states in our DFT code, 6 runs (211 to 213 atoms): 63 to 131 s each on one H100.", "r²SCAN displacements of hydrogen in our DFT code, 3 runs (213 atoms): 540 to 614 s each on 16 vCPUs (AMD EPYC 9755, Intel Xeon)."]}